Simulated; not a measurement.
{"reaction": "[LaCl3]2 → 2 LaCl3", "what": "Splitting the dimer of lanthanum trichloride, in the gas", "about": "Each species is calculated as one uncharged molecule in vacuum, in its lowest form found, whatever its form in a real solid, liquid or vapour. Molecules are chosen to fill series, and some have never been made.", "series": ["Splitting the dimer of MCl3, in the gas", "Splitting the dimer of LaZ3, in the gas"], "method": {"program": "The DFT code, in Gaussian basis sets, with all electrons and scalar relativity (X2C).", "structures": "Shapes, conformers and spins were searched with the learned potential OrbMol-v2. The lowest few of each spin were then relaxed in PBE0-D3(BJ), which also gave the harmonic vibrations. That used x2c-TZVPPall on C and H, and the energies' basis on other atoms.", "energies": "Single points on those structures, each with a search for lower electronic states, in x2c-TZVPPall (quadruple zeta from K on) with added diffuse functions, and with no counterpoise correction. Open shells are unrestricted, and so is a singlet where that lowers it. Each species has the spin that is lowest in ωB97M-V, which is the main method. ωB97M(2) is a double hybrid.", "CCSD(T)": "On restricted Hartree–Fock orbitals, in x2c-TZVPPall, plus MP2's change on going to x2c-QZVPPall with added diffuse functions. Hf to Hg instead have cc-pwCVTZ-PP and cc-pwCVQZ-PP, with core potentials. The valence is correlated, with any shells just under it, and the rest is frozen. It isn't extrapolated to a complete basis.", "thermal_terms": "An ideal gas at 1 bar, of rigid rotors with PBE0-D3(BJ)'s unscaled harmonic vibrations. The entropy of modes under about 100 cm⁻¹ is damped by Grimme's formula. Only one conformer counts, so entropies and free energies of floppy molecules are rough. All the methods share these terms, and the spin–orbit shift.", "charges_and_bond_orders": "Intrinsic charges and spin populations come from the DFT code's own form of intrinsic atomic orbitals, and bond orders are Wiberg–Mayer indices in similar orbitals.", "spin_orbit_coupling": "Its shift is that of self-consistent two-component PBE0, in a triple-zeta basis with spin–orbit core potentials on heavy atoms. A light degenerate radical has its first-order lowering instead, and a free F, Cl or Br atom has its hydride's shift plus that lowering (an atom's from the DFT code's built-in PBE atom)."}, "check_against_measurements": "This reaction counts as unchecked, as the check had too few cases like it. On 20 measured enthalpies of splitting dimers (halides of Li, Na, K, Al, Ga, In, Sn and Fe, and Al2Me6), ωB97M-V is off by a mean of 5 kJ/mol (3.1%), and passes the marks that were set beforehand.", "check_of_the_search": "Of 139 random reactions that were searched again, with 2.5 times the effort and other random starts, 0 of 263 species and 2 of 32 saddles came out over 4 kJ/mol lower. The largest fall in a barrier was 41 kJ/mol (13%). The reaction enthalpies moved by a mean of 0.1 kJ/mol (0.04%). That leaves out 1 whose repeat hadn't ended.", "products_less_reactants": {"enthalpy_at_298_K_kJ_per_mol": {"ωB97M-V": 194.9, "PBE0-D3(BJ)": 189.4, "r²SCAN-D4": 184.0, "ωB97M(2)": 202.9, "CCSD(T)": 205.8}, "agreement": "The 5 values agree on its sign. They span 22 kJ/mol, or 11% of ωB97M-V's.", "its_parts_kJ_per_mol": {"ωB97M-V electronic energy": 200.1, "spin–orbit shift": -0.2, "PBE0-D3(BJ) zero-point energy": -2.7, "heating to 298 K": -2.3}, "PBE0-D3(BJ)_entropy_at_298_K_J_per_mol_K": 184, "ωB97M-V_Gibbs_energy_at_1_bar_kJ_per_mol": {"298 K": 140, "500 K": 100, "700 K": 60}, "D3(BJ)_dispersion's_part_of_PBE0's_value_kJ_per_mol": 15.1}, "ceilings_on_the_rate": {"method": "A rough ceiling, as no path was searched: the equilibrium constant, times the rate at which the two products would rejoin if every collision of hard spheres 5 Å across did so, and at most kT/h. A barrier to rejoining, a change of spin or the need to line up makes the real rate lower, perhaps by powers of ten. It's the forward rate alone, in the high-pressure limit, so a small molecule at a reactor's pressure can be far slower, and a surface far faster. The rates aren't checked against measurements, and an error of 10 kJ/mol changes one 8-fold at 300 °C. The methods share their entropies, whose error can be tenfold too, and isn't in the spread.", "200 °C": {"log10_of_the_rate_per_s": {"ωB97M-V": -2.4, "PBE0-D3(BJ)": -1.8, "r²SCAN-D4": -1.2, "ωB97M(2)": -3.3, "CCSD(T)": -3.6}, "spread_across_methods_in_powers_of_ten": 2.4, "in_ωB97M-V": {"set_by": "the products' parting", "ΔH_kJ_per_mol": 192, "log10_of_the_prefactor_of_exp(−ΔH/RT)_per_s": 18.8}}, "300 °C": {"log10_of_the_rate_per_s": {"ωB97M-V": 1.4, "PBE0-D3(BJ)": 1.9, "r²SCAN-D4": 2.4, "ωB97M(2)": 0.7, "CCSD(T)": 0.4}, "spread_across_methods_in_powers_of_ten": 2.0, "in_ωB97M-V": {"set_by": "the products' parting", "ΔH_kJ_per_mol": 190, "log10_of_the_prefactor_of_exp(−ΔH/RT)_per_s": 18.8}}, "400 °C": {"log10_of_the_rate_per_s": {"ωB97M-V": 4.1, "PBE0-D3(BJ)": 4.5, "r²SCAN-D4": 4.9, "ωB97M(2)": 3.4, "CCSD(T)": 3.2}, "spread_across_methods_in_powers_of_ten": 1.7, "in_ωB97M-V": {"set_by": "the products' parting", "ΔH_kJ_per_mol": 189, "log10_of_the_prefactor_of_exp(−ΔH/RT)_per_s": 18.7}}}, "species": [{"species": "[LaCl3]2", "name": "lanthanum trichloride dimer", "formula": "Cl6La2", "spin": "singlet", "starts_relaxed": {"by the learned potential": 56, "by DFT, until clearly higher": 6}, "in_PBE0-D3(BJ)": {"bonds_to_the_centre": [{"ligand": "Cl", "count": 2, "binds": "bridging", "distances_Å": {"La–Cl": [2.799, 2.799]}, "sum_of_those_bonds'_orders": 1.08, "ligand's_intrinsic_charge_e": -0.37}, {"ligand": "Cl", "count": 4, "distances_Å": {"La–Cl": 2.559}, "bond_order": 1.05, "relaxed_force_constant_N_per_m": 169, "ligand's_intrinsic_charge_e": -0.38}], "angles_degrees": {"Cl–La–Cl": [80, 114, 116]}, "distance_between_the_centres_Å": 4.277, "bond_order_between_the_centres": 0.0, "centre's_charge_e": {"intrinsic": 1.12, "Bader": 2.1}, "dipole_moment_D": 0.0, "highest_filled_level_eV": -9.09, "orbital_gap_eV": 6.52, "zero_point_energy_kJ_per_mol": 16.0, "entropy_at_298_K_J_per_mol_K": 531, "strongest_harmonic_infrared_bands_[cm⁻¹,km/mol]": [[222, 56], [231, 184], [317, 142], [332, 262]], "atoms_Å": "La 0.000 0.000 0.000; Cl -0.614 1.055 -2.518; Cl -0.947 1.367 1.945; Cl -0.280 -2.539 0.149; La 1.942 1.864 -3.324; Cl 2.555 0.808 -0.806; Cl 2.890 0.501 -5.271; Cl 2.222 4.403 -3.470"}}, {"species": "LaCl3", "name": "lanthanum trichloride", "formula": "Cl3La", "spin": "singlet", "starts_relaxed": {"by the learned potential": 16, "by DFT, until clearly higher": 3}, "in_PBE0-D3(BJ)": {"bonds_to_the_centre": [{"ligand": "Cl", "count": 3, "distances_Å": {"La–Cl": 2.573}, "bond_order": 1.01, "relaxed_force_constant_N_per_m": 160, "ligand's_intrinsic_charge_e": -0.4}], "angles_degrees": {"Cl–La–Cl": [119]}, "centre's_charge_e": {"intrinsic": 1.2, "Bader": 2.11}, "dipole_moment_D": 1.69, "highest_filled_level_eV": -8.9, "orbital_gap_eV": 6.33, "zero_point_energy_kJ_per_mol": 6.7, "entropy_at_298_K_J_per_mol_K": 358, "strongest_harmonic_infrared_bands_[cm⁻¹,km/mol]": [[311, 1], [326, 297]], "atoms_Å": "La 0.000 0.000 0.000; Cl 1.425 -1.490 -1.539; Cl 0.240 2.557 -0.159; Cl -1.061 -1.029 2.106"}}], "notes_on_the_results": {"remarks": ["The dimer is bridged by 2 Cl."]}, "run_times": ["search over shapes, conformers and spins, with the learned potential OrbMol-v2, 2 runs (4 to 8 atoms): 17 to 42 s each on 4 vCPUs (AMD EPYC).", "PBE0-D3(BJ) relaxations and vibrations, in the DFT code (8 atoms): 1,593 s on 8 vCPUs (AMD EPYC).", "single points in four functionals, with PBE0's charges and bond orders, in the DFT code (8 atoms): 191 s on 8 vCPUs (AMD EPYC).", "PBE0-D3(BJ) relaxations and vibrations, in the DFT code (4 atoms): 248 s on 4 vCPUs (AMD EPYC).", "single points in four functionals, with PBE0's charges and bond orders, in the DFT code (4 atoms): 87 s on 4 vCPUs (Intel Xeon).", "PBE0 single points without and with spin–orbit coupling, in the DFT code (8 atoms): 27 s on 8 vCPUs (AMD EPYC).", "CCSD(T) in a triple-zeta basis, and MP2 in a quadruple-zeta one, in the DFT code (8 atoms): 400 s on 32 vCPUs (AMD EPYC).", "PBE0 single points without and with spin–orbit coupling, in the DFT code (4 atoms): 11 s on 4 vCPUs (AMD EPYC).", "CCSD(T) in a triple-zeta basis, and MP2 in a quadruple-zeta one, in the DFT code (4 atoms): 38 s on 8 vCPUs (AMD EPYC)."]}